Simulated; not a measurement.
{"formula": "RbGa2P5O16", "space_group": "Pc", "property": "refractive index and optical absorption", "method": {"name": "r²SCAN by independent particles, moved to HSE06's gap, without excitons, local fields, phonons or spin–orbit coupling", "program": "dft", "known_error": "In our tests on 54 crystals with direct gaps over 1.2 eV, it missed the refractive index measured below the gap by 3% on average, while Abbe numbers were about a quarter too high, and absorption near the edge was often only half the measured."}, "notes": ["The onsets share the error of HSE06's gap. In our tests on 19 crystals other than halides to which it gave over 6 eV, HSE06 missed the measured gap, mostly an edge of absorption, by 0.65 eV on average, and was usually too narrow.", "The remaining notes are on the crystal's structure and ground state.", "The gap in r²SCAN is typically 20 to 30% too narrow, by our tests."], "structure": {"cell": {"a": 7.41, "b": 9.221, "c": 10.209, "beta": 112.09}, "sites": [["Rb", "2a", 0.0032, 0.2033, 0.0069], ["Ga", "2a", 0.0625, 0.3687, 0.6021], ["Ga", "2a", 0.6218, 0.1384, 0.2094], ["P", "2a", 0.3755, 0.137, 0.6115], ["P", "2a", 0.4241, 0.2944, 0.8686], ["P", "2a", 0.477, 0.4565, 0.2284], ["P", "2a", 0.7136, 0.126, 0.5397], ["P", "2a", 0.8771, 0.4156, 0.2693], ["O", "2a", 0.1745, 0.1976, 0.5464], ["O", "2a", 0.2058, 0.2953, 0.8058], ["O", "2a", 0.3058, 0.4788, 0.6134], ["O", "2a", 0.3817, 0.024, 0.139], ["O", "2a", 0.4736, 0.2974, 0.2569], ["O", "2a", 0.4923, 0.177, 0.5169], ["O", "2a", 0.4995, 0.2156, 0.7582], ["O", "2a", 0.5075, 0.4554, 0.8715], ["O", "2a", 0.5255, 0.2295, 0.0093], ["O", "2a", 0.6657, 0.4941, 0.198], ["O", "2a", 0.701, 0.0626, 0.3997], ["O", "2a", 0.7662, 0.0116, 0.655], ["O", "2a", 0.8342, 0.2614, 0.586], ["O", "2a", 0.8476, 0.2537, 0.2507], ["O", "2a", 0.9531, 0.4637, 0.4218], ["O", "2a", 0.9924, 0.4659, 0.1841]], "relaxed_in": "r²SCAN", "starting_structure": "a measured one from the Crystallography Open Database"}, "values": {"refractive_index_at_long_wavelengths": 1.57, "electronic_permittivity": 2.47, "refractive_index_at_589_nm": 1.58, "refractive_index_at_589_nm_by_polarisation": {"at 24° from c": 1.57, "at 46° from a": 1.58, "along b": 1.59}, "birefringence_at_long_wavelengths": 0.01, "birefringence_at_589_nm": 0.011, "abbe_number": 82, "onset_of_direct_absorption_at_1_per_μm_eV": 7.66, "onset_above_band_gap_eV": 0.96, "onset_of_direct_absorption_at_10_per_μm_eV": 8.48, "direct_absorption_at_589_nm_per_μm": 0, "efficiency_of_an_ideal_solar_cell_0.5_μm_thick_by_direct_absorption_percent": 0.0}, "ground_state": {"method": "r²SCAN", "program": "dft", "energy_above_hull_meV_per_atom": 0, "magnetic_order": "none"}, "notes_on_the_results": {"notes": ["Every transition is moved up by 1.19 eV, which makes the least direct gap 6.70 eV, as in HSE06. That is also its band gap.", "The transition across r²SCAN's least direct gap, at Γ, is forbidden or nearly so: its Kane energy 2|p|²/m is under 0.01 eV. The first transition at that point whose mean Kane energy is 1 eV or more lies 1.65 eV higher.", "Direct absorption that is under 1 per μm, but can still matter in a thick piece, begins at the least direct gap of 6.70 eV.", "Some polarisation reaches 1 per μm at 7.59 eV, and at 7.85 eV all of them do, a spread of 0.26 eV. The first polarisation lies at 5° from c and the last nearly perpendicular to the bc plane, 80° apart.", "Up to 14 eV, the mean ε₂, smoothed by 0.1 eV, has a peak of 3.1 at 12.2 eV."]}, "run_times": {"this_property": ["HSE06 single point with band energies (48 atoms, 12 k-points, bands at 6 k-points): 47 s on 32 vCPUs (AMD EPYC).", "r²SCAN single point with independent-particle optics (48 atoms, 24 k-points, 305 bands, k·p interpolation between the k-points): 85 s on 16 vCPUs (AMD EPYC).", "r²SCAN single point with independent-particle optics (48 atoms, 24 k-points, 1 k-point for the optics, 96 empty bands): 41 s on 16 vCPUs (AMD EPYC).", "Together these used 59 vCPU-minutes."]}}